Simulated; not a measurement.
{"step": "SiIN(C(CH3)(NCH3))(CH3)* → SiN(C(CH3)(NCH3))(CH3)* + I*", "face": "NiSi(111)", "about": "Part of a network of reactions for the thermal atomic layer deposition of NiSi on itself. The slab was cut from the crystal at rev-vdW-DF2's lattice (a = 5.156, b = 3.364, c = 5.600 Å), and is 8.2 Å thick, with its lowest 57% of atoms held and Ni and Si outermost. In rev-vdW-DF2 it had the lowest surface energy, by only 1 to 3%, of 39 endings of 9 low-index faces that aren't polar, each in its smallest cell, at chemical potentials midway between those of the film's equilibria with its two neighbouring solids. In rev-vdW-DF2's tests of this slab with Cl, CO and an adatom, a finer k-mesh than the energies' moved an energy of adsorption by up to 0.01 eV (0.8%), a wider cell (where the site was the same) by 0.009 eV (0.7%), and more held layers by 0.03 eV (2.3%), where the percentages are of those energies' mean size.", "method": "Plane-wave PAW DFT in our DFT code. rev-vdW-DF2 made the structures and vibrations, from starts that learned potentials proposed, and r²SCAN+rVV10, optB88-vdW and RPBE are single points on those structures. optB88-vdW is close kin to rev-vdW-DF2, so their agreement shows little, and RPBE has no dispersion, so it binds large fragments too weakly. A star marks what is adsorbed. Each fragment is alone in its cell on a clean face, where a film that grows is crowded and rough. Energies are electronic, with no zero-point energy unless they say so. The slab is Ni42Si48, with its lowest 51 atoms held, in a cell of 1.16 nm² by 25 Å, with a dipole correction. Its k-mesh is 2×2 shifted for structures and 3×3 shifted for energies, which are extrapolated from a Gaussian smearing of 0.2 eV. Each energy had a search for lower electronic states. rev-vdW-DF2's also tested for a magnet, and the other methods have spin only where it found one. Wavenumbers are with the slab held still, so by the reduced mass the stretch of a bond to one of its atoms is too low, by up to about half where that atom is much the lighter. Reactants and products are each at their lowest found, and apart, from runs that aren't among those timed here. Atoms count as bonded within 1.22 times the sum of their covalent radii plus 0.1 Å, and hollows of different stacking aren't told apart.", "search": "The learned potential PET-MAD began 18 scans and 40 guesses with the bonds half made, and refined the lowest, which it also tried at 24 other places. Another learned potential climbed from 32 copies of the lowest tops. DFT tried 3 of the lowest paths, and a lower one may exist. Moves between sites and conformers are taken to be faster than the step. One calculator jumped between all these structures, which is the likely cause of any warning on its trajectory's energy.", "known_errors": ["Against 15 barriers of small molecules on Ru, Rh, Ir and NiAl, derived from measurements (three are those of functionals that match molecular beams, one of them RPBE), the mean absolute error was 0.41 eV (46% of the mean size) in rev-vdW-DF2, 0.50 (55%) in r²SCAN+rVV10, 0.35 (39%) in optB88-vdW and 0.16 (18%) in RPBE. On average rev-vdW-DF2 put the 7 from the gas 0.56 eV (77%) too low, the 5 splittings on the surface 0.29 eV (31%) too low and the 3 recombinations 0.28 eV (22%) too high. In rev-vdW-DF2, 29 differences between them of over 0.2 eV (0.87 on average) were 58% off, and 86% had the right sign. So rev-vdW-DF2 missed our pass mark (0.2 eV and 25%, with differences under 50% off and 85% right in sign). RPBE met it. Trends between faces are barely tested. No measured case had a halogen, a precursor or a large ligand, or was on Mo or a silicide.", "A random 162 steps were searched again on PET-MAD alone, about three times as hard and from another seed. In rev-vdW-DF2 its top was over 0.1 eV lower (about 14% of a typical barrier) in 24, and that much higher in 11. Only 10 of the lower ones were converged saddles that lead to the products, and those were at most 0.5 eV lower.", "As a test of the program alone, VASP made r²SCAN+rVV10 single points on the same structures for 1099 steps of smaller fragments without spin. Its barriers differed from our DFT code's by a mean 0.004 eV (0.6% of their mean size), and by at most 0.03."], "outcome": "The top is a saddle that was converged on DFT's forces, with a negative curvature along its mode. DFT relaxations from its two sides gave the structures before and after it. Those could stop at 0.05 eV/Å, so either may be a shelf and no true minimum.", "top_above_the_reactants_eV": {"r²SCAN+rVV10": 0.17, "RPBE": 0.28}, "reaction_energy_eV": {"rev-vdW-DF2": -0.91, "r²SCAN+rVV10": -1.11, "optB88-vdW": -0.86, "RPBE": -1.01, "range": "0.25 eV, 26% of their mean size (0.25 eV without RPBE)", "signs": "agree"}, "rates": {"about": "By transition-state theory, at kT/h over the highest in free energy of the top and the two sides, with no tunnelling, diffusion or count of equivalent paths. Where two fragments meet, a constant is per site, and is to be multiplied by both coverages. The adsorbate's atoms vibrate harmonically on a rigid slab, with imaginary modes and those under 50 cm⁻¹ raised to that, which understates the entropy of what is loosely bound.", "°C": [200, 300, 400], "forward": {"rev-vdW-DF2_zero_point_change_to_the_top_eV": 0.0, "rev-vdW-DF2_prefactor_over_the_top_at_300_°C_per_s": "1.6e+12", "log10_rate_constant_per_s": {"rev-vdW-DF2": [10.0, 10.4, 10.7], "r²SCAN+rVV10": [10.4, 10.7, 11.0], "optB88-vdW": [10.0, 10.4, 10.7], "RPBE": [9.3, 9.8, 10.1], "range": [1.1, 0.9, 0.9], "range_without_RPBE": [0.4, 0.3, 0.3]}}, "backward": {"rev-vdW-DF2_zero_point_change_to_the_top_eV": -0.02, "rev-vdW-DF2_prefactor_over_the_top_at_300_°C_per_s": "1.6e+12", "log10_rate_constant_per_s": {"rev-vdW-DF2": [0.4, 2.5, 4.0], "r²SCAN+rVV10": [-1.2, 1.1, 2.8], "optB88-vdW": [1.1, 3.0, 4.4], "RPBE": [-1.3, 1.1, 2.7], "range": [2.4, 1.9, 1.7], "range_without_RPBE": [2.3, 1.9, 1.6]}}}, "in_rev-vdW-DF2": {"apart": {"SiIN(C(CH3)(NCH3))(CH3)*": "N to 1 Si; Si to 1 Ni and 3 Si", "SiN(C(CH3)(NCH3))(CH3)*": "N to 1 Si; Si to 3 Ni and 3 Si", "I*": "I to 1 Si"}, "along_the_path": {"before": {"eV_against_the_top_on_the_structures_mesh": -0.07, "parting_Si16–I17_Å": 2.6, "bonded": "N to 1 Si; Si to 1 Ni and 3 Si"}, "top": {"eV_against_the_top_on_the_structures_mesh": 0.0, "parting_Si16–I17_Å": 2.79, "bonded": "N to 1 Si; Si to 1 Ni and 3 Si; I to 1 Si"}, "after": {"eV_against_the_top_on_the_structures_mesh": -1.16, "parting_Si16–I17_Å": 5.25, "bonded": "N to 1 Si; Si to 3 Ni and 3 Si; I to 1 Si"}}, "at_the_top": {"bonds_to_the_slab_Å": {"N5–Si(s)": [1.88], "Si16–Ni(s)": [2.21], "Si16–Si(s)": [2.34, 2.71, 2.88], "I17–Si(s)": [3.03]}, "own_bonds_Å": {"C1–N5": 1.48, "N5–C6": 1.34, "C6–C7": 1.5, "C6–N11": 1.34, "N11–C12": 1.48, "N11–Si16": 1.86, "Si16–I17": 2.79}, "bader_charge_e": -0.42, "bader_charges_e": {"C1": 0.29, "N5": -1.37, "C6": 1.03, "C7": 0.02, "N11": -1.41, "C12": 0.3, "Si16": 0.84, "I17": -0.43}, "work_function_eV": {"clean": 4.92, "with_it": 3.64}, "d_band_centre_of_the_bonded_atoms_when_clean_eV": -2.02, "largest_move_of_a_slab_atom_Å": 0.99, "wavenumbers_cm-1": "29i 34 56 59 87 108 117 133 160 178 215 222 251 270 309 351 383 418 444 518 546 657 831 948 995 1019 1081 1090 1104 1114 1150 1346 1358 1382 1405 1416 1424 1436 1439 1450 1457 1501 2918 2940 2956 2993 3003 3009 3022 3034 3089", "structure_Å": "C1 0.00 0.00 2.56; H2 0.53 0.77 1.98; H3 0.64 -0.90 2.59; H4 -0.16 0.39 3.57; N5 -1.30 -0.26 1.89; C6 -2.30 -0.69 2.67; C7 -2.02 -1.44 3.94; H8 -2.53 -2.41 3.90; H9 -0.95 -1.63 4.07; H10 -2.41 -0.91 4.83; N11 -3.58 -0.50 2.31; C12 -4.64 -1.23 3.04; H13 -5.60 -1.01 2.57; H14 -4.68 -0.91 4.09; H15 -4.47 -2.31 2.98; Si16 -4.24 0.65 1.01; I17 -5.85 2.14 2.74; Si(s) -1.13 -0.53 0.04; Si(s) -3.30 2.43 -0.19; Si(s) -4.45 -1.70 -0.32; Ni(s) -5.92 0.09 -0.30; Si(s) -6.14 2.40 -0.27"}}, "notes_on_the_results": {"doubts": ["The top moves an atom of the slab by 0.99 Å, so it doesn't simply lie on the face as that was cut."]}, "run_times": ["a search for a fragment's poses with the learned potential PET-MAD (107 atoms): 1,200 s on 16 vCPUs (Intel Xeon).", "a search for a step's saddles with the learned potential PET-MAD (107 atoms): 914 s on 16 vCPUs (AMD EPYC).", "rev-vdW-DF2 search for a saddle and its ends in our DFT code, with the learned potential PET-MAD choosing the steps, 2 runs (107 atoms): 627 to 1,177 s each on 16 vCPUs (AMD EPYC).", "rev-vdW-DF2 relaxation of a slab in our DFT code (90 atoms): 40 s on 16 vCPUs (AMD EPYC).", "rev-vdW-DF2 single point on a slab in our DFT code, with a search for lower electronic states, 3 runs (90 to 107 atoms): 27 to 689 s each on 16 vCPUs (AMD EPYC).", "r²SCAN+rVV10 single point on a slab in our DFT code, with a search for lower electronic states, 2 runs (90 to 107 atoms): 126 to 136 s each on 16 vCPUs (AMD EPYC).", "optB88-vdW single point on a slab in our DFT code, with a search for lower electronic states, 2 runs (90 to 107 atoms): 44 to 70 s each on 16 vCPUs (AMD EPYC).", "RPBE single point on a slab in our DFT code, with a search for lower electronic states, 2 runs (90 to 107 atoms): 29 to 56 s each on 16 vCPUs (AMD EPYC).", "searches for saddles and their ends with a learned potential, and not DFT (107 atoms): 33 s on one shared H100.", "rev-vdW-DF2 force constants of an adsorbate by finite differences in our DFT code, 3 runs (107 atoms): 622 to 894 s each on 16 vCPUs (AMD EPYC, Intel Xeon)."]}